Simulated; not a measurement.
{"formula": "Sr3MoN4", "space_group": "Pbca", "property": "orbital make-up of the electronic states", "method": {"name": "r²SCAN, with Löwdin's projections of the states", "program": "our DFT code", "known_error": "In our tests on 61 crystals, our DFT code and VASP agreed within 0.05 eV on a centre and 1 point on a share nine times in ten, but another choice of orbitals often changes a share by 10 to 60% of itself, and typically moves a centre by 0.1 eV, or by 0.3 for an early metal's d and 0.7 for a metal's p."}, "notes": ["Our DFT code projects the states on free atoms' orbitals, made orthogonal by Löwdin's method, and our own script averages over energy, so counts and shares are approximate.", "A shell's centre is the mean energy of the middle 80% of its filled states, over all its element's atoms, and its marks are the means around their 10% and 90% points. Its count includes its share of the bonds, so a formally empty shell has one too.", "What a shell has below the lowest energy that is counted, as in the 2s bands of N, O and F, is left out, so its count can be short.", "Energies are from the valence-band top, and states are counted down to −12 eV. A shell may have gaps between its marks, so its centre is a mean and needn't be a level. Weight in a distant band can pull a mark far out, and the centre too.", "The shares of the highest filled and the lowest empty state are means over any states that are degenerate with them. Those within 0.3 eV can differ, since a flatter band nearby can outweigh that state.", "The rest of the states lies in shells that aren't named, such as most elements' outer s, or in no orbital, as between the atoms. Most metals' empty p shells aren't projected on, so their neighbours' counts and shares take in part of that weight.", "The empty d shell of Sr is projected on for the shares, and not for the counts.", "The d shell of Sr is wide enough to take in part of the neighbours' states, so its weight in the filled states can be too high.", "The remaining notes are on the crystal's structure and ground state.", "The gap in r²SCAN is typically 20 to 30% too narrow, by our tests."], "values": {"filled_shells": {"Mo 4d": {"electrons_per_atom": 3.9, "centre_eV": -3.01, "lower_mark_eV": -3.4, "upper_mark_eV": -2.6}, "N 2p": {"electrons_per_atom": 4.4, "centre_eV": -1.49, "lower_mark_eV": -3.2, "upper_mark_eV": -0.3}}, "shares_within_0.3_eV_of_the_valence_band_top_percent": {"N 2p": 88, "Sr 4d": 9, "Mo 4d": 1, "the rest": 3}, "shares_within_0.3_eV_of_the_conduction_band_bottom_percent": {"Sr 4d": 49, "Mo 4d": 28, "N 2p": 12, "the rest": 11}, "shares_of_the_highest_filled_state_percent": {"N 2p": 90, "Sr 4d": 7, "the rest": 3}, "shares_of_the_lowest_empty_state_percent": {"Sr 4d": 53, "Mo 4d": 29, "N 2p": 10, "the rest": 9}}, "structure": {"cell": {"a": 9.725, "b": 11.564, "c": 10.504}, "sites": [["Sr", "8c", 0.0271, 0.1032, 0.1254], ["Sr", "8c", 0.1337, 0.6449, 0.027], ["Sr", "8c", 0.1936, 0.116, 0.7119], ["Mo", "8c", 0.1905, 0.1123, 0.3996], ["N", "8c", 0.0583, 0.0074, 0.3422], ["N", "8c", 0.1115, 0.2237, 0.5033], ["N", "8c", 0.1877, 0.531, 0.5042], ["N", "8c", 0.2149, 0.6783, 0.2633]], "relaxed_in": "r²SCAN", "starting_structure": "a measured one from the Crystallography Open Database"}, "ground_state": {"method": "r²SCAN", "program": "our DFT code", "energy_above_hull_meV_per_atom": 0, "magnetic_order": "none"}, "run_times": {"this_property": ["Our DFT code, r²SCAN single point with density of states, 2 runs (64 atoms, 3×3×3 k-mesh, 180-point k-mesh for the density of states): 5.1 to 6.1 min each on 16 vCPUs (AMD EPYC).", "Of these, the runs added for the analysis of the shells (methods run: r²SCAN) used 81 vCPU-minutes.", "Of these, the runs added for the analysis of the band edges (methods run: r²SCAN) used 97 vCPU-minutes.", "A calculation may also rest on runs that weren't added for it."]}}